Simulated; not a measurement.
{"material": "amorphous Ga₀.₉Si₀.₁O₁.₅₅ on monolayer MoS₂", "family": "amorphous insulators on monolayer channels", "design": {"channel": "MoS2", "host": "Ga", "guest": "Si", "share": 0.1, "nitrogen": 0}, "what": "one periodic stack of amorphous Ga₀.₉Si₀.₁O₁.₅₅ and monolayer MoS₂, with two interfaces", "formula": "Ga48Mo12H8O86S24Si5", "method": "A stack is periodic, with one perfect trigonal prismatic sheet of 12 formula units between the two faces of a film of the insulator. The film was melted and quenched alone by the learned potential PET-MAD, with every mass set to 25 u, and four hydrogens on each face, which extra anions balance (two H₂O in an oxide). Restraints kept it within 21 Å, the anions apart, and each hydrogen on an anion near its face. That potential, with D3's dispersion, laid the sheet on the film and set the stack's height. Then r²SCAN+rVV10 relaxed its atoms for up to about eight steps at Γ, and r²SCAN at one other k-point lined up the sheet and the film's middle by the potentials at their atoms. The insulator's edges are medians over 6 cells of the glass alone, which PET-MAD quenched and r²SCAN relaxed. They are from PBE0 with 1/ε∞ of exact exchange, in one snapshot of PET-MAD's zero-point and 300 K vibrations. The sheet is cut from the 2H crystal, as r²SCAN+rVV10 relaxes that. Its edges are the free sheet's in HSE06, each moved as spin–orbit coupling moves r²SCAN's. The code is our DFT code, but for the crystal, the spin–orbit shifts and the glass's ε∞, which are VASP's.", "check_against_measurements": {"summary": "This method failed its check, against 20 barriers for holes by photoemission on MoS₂ and WS₂ of one or more layers. A change of insulator was 1.31 eV off (root mean square), where 0.5 was allowed and predicting no change gives 1.28. The values were 1.0 eV off, and the worst, one each of TiO₂ and ZnO, 2.5 eV. Three changes of channel on silica were 0.95 eV off, against 0.57. Six conduction edges by internal photoemission were from 0.4 eV too low to 1.4 eV too high. These figures are from before hydrogen was tethered to the anions in the melt. The channel's gap, which the barrier for electrons subtracts, is unchecked, as are the density, the permittivity and the bonds.", "properties": {}}, "caveats": ["The barriers rest on the dipoles of the film's faces, which the potential and the assumed amount of hydrogen set, and the standard errors leave that out. The potential feels no long-range field, and nothing keeps a film unpolarised. So a stack's barriers are for the film's middle, between faces whose own can differ by 2 eV. An insulator that is grown on a sheet may meet it quite differently, and its screening of the sheet's gap isn't included.", "A stack has a gap if r²SCAN gives it over 0.3 eV at its one k-point. The others are averaged in, and the mean is unsound if they are the majority.", "By our own rule, a cell is partly crystallised if its cations' strongest Bragg peak is over half a perfect crystal's. Glassy ones have 0.15 to 0.4 of it, and some lie between.", "The hybrid's gaps of these glasses can miss those of real films by about 2 eV either way. Silica's is 9.9 eV against a measured 8.9 (Afanas'ev and Stesmans, 2000).", "The quick quench leaves defects in some films, such as molecules of water, or silicon with under four anions."], "this_stack": {"electron_barrier_ev": 0.224, "hole_barrier_ev": 2.852, "r2scan_gap_at_one_k_point_ev": 1.931}, "mean_of_all_stacks": {"electron_barrier_ev": 0.382, "hole_barrier_ev": 2.694, "percent_with_a_gap": 100.0}, "partly_crystallised": false, "strongest_bragg_peak_of_the_cations": 0.156, "closest_pair_across_without_hydrogen": {"atoms": "S–O", "angstrom": 2.85}, "hydrogens_on_no_anion": 0, "oxygens_with_two_or_more_hydrogens": 0, "silicons_with_under_four_anions": 0, "quench_ps": 15.3, "structure_from_learned_potential": {"lattice_angstrom": [[11.0, 0.0, 0.0], [-5.5, 9.526, 0.0], [0.0, 0.0, 26.424]], "sites_fractional": [["Mo", 0.1703, 0.6556, 0.0497], ["S", 0.8353, 0.3221, 0.9904], ["S", 0.8354, 0.3213, 0.1079], ["Mo", 0.3352, 0.9878, 0.0487], ["S", 0.0019, 0.6538, 0.9914], ["S", 0.0024, 0.6562, 0.1082], ["Mo", 0.1681, 0.1544, 0.0474], ["S", 0.8353, 0.822, 0.9901], ["S", 0.8354, 0.8227, 0.1078], ["Mo", 0.3364, 0.4882, 0.0488], ["S", 0.0009, 0.1551, 0.9894], ["S", 0.0031, 0.155, 0.1072], ["Mo", 0.5032, 0.822, 0.0499], ["S", 0.1697, 0.4896, 0.9904], ["S", 0.1693, 0.4876, 0.1079], ["Mo", 0.5025, 0.3213, 0.0479], ["S", 0.1684, 0.9872, 0.9894], ["S", 0.1686, 0.9904, 0.1069], ["Mo", 0.6689, 0.6559, 0.0491], ["S", 0.336, 0.3224, 0.989], ["S", 0.3351, 0.3185, 0.1059], ["Mo", 0.8354, 0.9886, 0.0488], ["S", 0.503, 0.6565, 0.9904], ["S", 0.5025, 0.6545, 0.1082], ["Mo", 0.6689, 0.1548, 0.049], ["S", 0.338, 0.8208, 0.9912], ["S", 0.336, 0.823, 0.1086], ["Mo", 0.8347, 0.4878, 0.0496], ["S", 0.5025, 0.1537, 0.9896], ["S", 0.502, 0.1555, 0.1074], ["Mo", 0.0019, 0.8225, 0.049], ["S", 0.6704, 0.4903, 0.9901], ["S", 0.667, 0.4881, 0.1077], ["Mo", 0.0022, 0.3213, 0.0488], ["S", 0.6682, 0.9879, 0.9905], ["S", 0.6701, 0.99, 0.1081], ["Ga", 0.9469, 0.8183, 0.3473], ["Ga", 0.6755, 0.7457, 0.8066], ["Ga", 0.9613, 0.9121, 0.5463], ["O", 0.4185, 0.7491, 0.4499], ["O", 0.8769, 0.9241, 0.3734], ["Ga", 0.3415, 0.7133, 0.7974], ["O", 0.4264, 0.2703, 0.5615], ["O", 0.8124, 0.8029, 0.7565], ["O", 0.8802, 0.0114, 0.5143], ["Ga", 0.4253, 0.9161, 0.4803], ["Ga", 0.8137, 0.324, 0.6169], ["O", 0.7251, 0.3218, 0.4019], ["O", 0.276, 0.8514, 0.6349], ["O", 0.2562, 0.6221, 0.3387], ["Ga", 0.2434, 0.9121, 0.8488], ["Ga", 0.0278, 0.1057, 0.3495], ["O", 0.8333, 0.7234, 0.5422], ["O", 0.0267, 0.7991, 0.6439], ["O", 0.4262, 0.666, 0.2541], ["O", 0.1382, 0.2677, 0.5082], ["O", 0.9988, 0.1474, 0.4214], ["O", 0.7432, 0.3899, 0.5677], ["O", 0.0509, 0.7649, 0.3884], ["O", 0.1486, 0.9997, 0.5659], ["Ga", 0.416, 0.1872, 0.7961], ["Ga", 0.6032, 0.5347, 0.6916], ["Si", 0.6382, 0.3131, 0.3522], ["O", 0.8737, 0.2851, 0.4768], ["Ga", 0.0756, 0.4495, 0.8161], ["O", 0.2601, 0.5086, 0.7999], ["Ga", 0.4128, 0.9808, 0.3625], ["O", 0.9108, 0.1911, 0.6844], ["O", 0.3049, 0.1355, 0.6628], ["O", 0.694, 0.0343, 0.772], ["Ga", 0.0549, 0.4002, 0.6961], ["O", 0.6017, 0.5468, 0.8112], ["Si", 0.8457, 0.5504, 0.2841], ["O", 0.4746, 0.1204, 0.741], ["Ga", 0.4065, 0.5916, 0.5647], ["Ga", 0.869, 0.1567, 0.7546], ["O", 0.8027, 0.6464, 0.3238], ["O", 0.1502, 0.2223, 0.6049], ["O", 0.0483, 0.9615, 0.3027], ["Ga", 0.4374, 0.7293, 0.318], ["O", 0.9769, 0.6787, 0.7301], ["O", 0.7461, 0.3924, 0.3059], ["O", 0.8735, 0.5543, 0.8192], ["Ga", 0.8954, 0.9614, 0.4452], ["Ga", 0.663, 0.678, 0.5038], ["O", 0.6095, 0.0062, 0.4475], ["O", 0.9405, 0.4543, 0.6592], ["O", 0.3113, 0.6927, 0.5568], ["O", 0.3385, 0.9637, 0.4267], ["O", 0.134, 0.6434, 0.8022], ["Ga", 0.3548, 0.2799, 0.3311], ["O", 0.5222, 0.8972, 0.353], ["O", 0.1519, 0.5278, 0.4899], ["O", 0.6624, 0.5117, 0.4898], ["Ga", 0.6104, 0.577, 0.3311], ["Ga", 0.9509, 0.2042, 0.5179], ["Ga", 0.3176, 0.5585, 0.4587], ["O", 0.2012, 0.9139, 0.2107], ["O", 0.3197, 0.218, 0.4729], ["O", 0.0115, 0.6256, 0.2896], ["Ga", 0.5848, 0.835, 0.4112], ["O", 0.2525, 0.4227, 0.4105], ["O", 0.3437, 0.2967, 0.7712], ["Ga", 0.1954, 0.9658, 0.6322], ["O", 0.6537, 0.4174, 0.7254], ["O", 0.5974, 0.7282, 0.5602], ["O", 0.3319, 0.4291, 0.3088], ["O", 0.7369, 0.6988, 0.6622], ["O", 0.891, 0.2245, 0.5829], ["Ga", 0.7026, 0.461, 0.7912], ["O", 0.4787, 0.5815, 0.7221], ["O", 0.6126, 0.1935, 0.6327], ["Ga", 0.1885, 0.2422, 0.4382], ["O", 0.2176, 0.1663, 0.3741], ["O", 0.22, 0.8067, 0.4992], ["O", 0.0068, 0.1288, 0.7885], ["Si", 0.1477, 0.6507, 0.5264], ["O", 0.5715, 0.2213, 0.4935], ["Ga", 0.5028, 0.2281, 0.6807], ["Ga", 0.0874, 0.6591, 0.6458], ["O", 0.0311, 0.9222, 0.472], ["O", 0.5521, 0.6865, 0.3603], ["Ga", 0.3899, 0.6621, 0.6833], ["O", 0.0481, 0.6163, 0.5757], ["O", 0.5272, 0.8144, 0.6399], ["O", 0.4098, 0.7957, 0.7335], ["O", 0.008, 0.3781, 0.8769], ["Ga", 0.5532, 0.1984, 0.5645], ["O", 0.8771, 0.9488, 0.6128], ["Ga", 0.4173, 0.8597, 0.5973], ["O", 0.5967, 0.2887, 0.8265], ["Ga", 0.4195, 0.4984, 0.7868], ["Si", 0.4125, 0.513, 0.2559], ["O", 0.4843, 0.9959, 0.5481], ["O", 0.035, 0.493, 0.3826], ["O", 0.5111, 0.1591, 0.3398], ["O", 0.5421, 0.3953, 0.3587], ["O", 0.4913, 0.3809, 0.6537], ["O", 0.8274, 0.8728, 0.8485], ["O", 0.0428, 0.2598, 0.3198], ["O", 0.0686, 0.9886, 0.727], ["O", 0.059, 0.834, 0.8145], ["O", 0.3347, 0.412, 0.2077], ["Ga", 0.1468, 0.8661, 0.4463], ["O", 0.8096, 0.5634, 0.2259], ["Ga", 0.6904, 0.1963, 0.4525], ["Ga", 0.97, 0.9394, 0.7928], ["O", 0.2908, 0.092, 0.844], ["O", 0.3634, 0.5205, 0.6272], ["Ga", 0.512, 0.9772, 0.7601], ["O", 0.3261, 0.1701, 0.2724], ["O", 0.4271, 0.5226, 0.5031], ["O", 0.1931, 0.5891, 0.6817], ["O", 0.2645, 0.8771, 0.3196], ["O", 0.1881, 0.8001, 0.9033], ["Ga", 0.1536, 0.425, 0.3512], ["O", 0.5, 0.7055, 0.8198], ["Ga", 0.2049, 0.9681, 0.2746], ["Ga", 0.831, 0.5535, 0.5314], ["O", 0.7079, 0.8004, 0.45], ["O", 0.1857, 0.3263, 0.6999], ["Ga", 0.9628, 0.139, 0.6261], ["Ga", 0.6914, 0.8062, 0.6199], ["Ga", 0.4966, 0.3451, 0.4942], ["Si", 0.0075, 0.677, 0.7893], ["O", 0.566, 0.5294, 0.2636], ["Ga", 0.3036, 0.3296, 0.6465], ["Ga", 0.1609, 0.1824, 0.7423], ["O", 0.9738, 0.5943, 0.4862], ["Ga", 0.233, 0.1882, 0.5431], ["Ga", 0.1237, 0.6769, 0.3455], ["O", 0.3882, 0.8982, 0.8177], ["Ga", 0.9198, 0.7964, 0.6989], ["O", 0.9684, 0.3545, 0.7609], ["Ga", 0.9821, 0.4596, 0.447], ["H", 0.3111, 0.2125, 0.2426], ["H", 0.7134, 0.5437, 0.2227], ["H", 0.2559, 0.4147, 0.1931], ["H", 0.1407, 0.8137, 0.2082], ["H", 0.5891, 0.3018, 0.8622], ["H", 0.0871, 0.7509, 0.9044], ["H", 0.9379, 0.4022, 0.8861], ["H", 0.8137, 0.9423, 0.8657]]}, "structure_after_r2scan": {"lattice_angstrom": [[11.0, 0.0, 0.0], [-5.5, 9.526, 0.0], [0.0, 0.0, 26.424]], "sites_fractional": [["Mo", 0.1852, 0.6294, 0.0435], ["S", 0.8503, 0.2955, 0.9845], ["S", 0.8507, 0.2946, 0.1026], ["Mo", 0.3507, 0.9618, 0.0427], ["S", 0.0164, 0.6267, 0.9852], ["S", 0.018, 0.6298, 0.1027], ["Mo", 0.1842, 0.1291, 0.0424], ["S", 0.8509, 0.7954, 0.984], ["S", 0.8515, 0.7959, 0.1023], ["Mo", 0.3516, 0.4622, 0.0432], ["S", 0.017, 0.1293, 0.9836], ["S", 0.0183, 0.129, 0.102], ["Mo", 0.5181, 0.7953, 0.0438], ["S", 0.1851, 0.4629, 0.9843], ["S", 0.1845, 0.4619, 0.1023], ["Mo", 0.5175, 0.2951, 0.0427], ["S", 0.1841, 0.9628, 0.9838], ["S", 0.1845, 0.9633, 0.1013], ["Mo", 0.6845, 0.6288, 0.0432], ["S", 0.3515, 0.2963, 0.9835], ["S", 0.3509, 0.294, 0.1016], ["Mo", 0.8513, 0.9623, 0.0431], ["S", 0.518, 0.6292, 0.9842], ["S", 0.5181, 0.6284, 0.1027], ["Mo", 0.6841, 0.1285, 0.0433], ["S", 0.3527, 0.7948, 0.9847], ["S", 0.3513, 0.7965, 0.1027], ["Mo", 0.8503, 0.4615, 0.0439], ["S", 0.5178, 0.1284, 0.9836], ["S", 0.5169, 0.1284, 0.102], ["Mo", 0.0178, 0.7959, 0.043], ["S", 0.685, 0.4623, 0.9841], ["S", 0.6829, 0.4613, 0.1024], ["Mo", 0.0176, 0.2956, 0.0431], ["S", 0.684, 0.9616, 0.9842], ["S", 0.6851, 0.9626, 0.1025], ["Ga", 0.9418, 0.8232, 0.3498], ["Ga", 0.6731, 0.7557, 0.8085], ["Ga", 0.957, 0.9181, 0.5482], ["O", 0.4136, 0.7557, 0.4511], ["O", 0.8711, 0.9287, 0.3756], ["Ga", 0.3389, 0.7219, 0.799], ["O", 0.4232, 0.2773, 0.5626], ["O", 0.809, 0.8177, 0.7577], ["O", 0.876, 0.0178, 0.5164], ["Ga", 0.4218, 0.923, 0.4817], ["Ga", 0.8103, 0.3305, 0.6181], ["O", 0.7194, 0.3309, 0.4037], ["O", 0.2722, 0.8588, 0.6359], ["O", 0.2522, 0.6286, 0.3395], ["Ga", 0.2384, 0.9159, 0.8493], ["Ga", 0.0223, 0.1104, 0.3514], ["O", 0.8285, 0.7296, 0.5439], ["O", 0.0236, 0.8067, 0.6464], ["O", 0.4237, 0.673, 0.2551], ["O", 0.1339, 0.274, 0.5097], ["O", 0.9947, 0.1522, 0.4235], ["O", 0.7405, 0.3964, 0.5687], ["O", 0.0462, 0.7703, 0.3908], ["O", 0.144, 0.007, 0.568], ["Ga", 0.4106, 0.193, 0.7978], ["Ga", 0.6003, 0.5418, 0.6942], ["Si", 0.6321, 0.3195, 0.3536], ["O", 0.8694, 0.2911, 0.4778], ["Ga", 0.0733, 0.4595, 0.8171], ["O", 0.2575, 0.5167, 0.8014], ["Ga", 0.408, 0.9866, 0.3639], ["O", 0.9087, 0.1987, 0.6857], ["O", 0.3025, 0.1432, 0.6643], ["O", 0.6908, 0.0425, 0.7718], ["Ga", 0.052, 0.4081, 0.6974], ["O", 0.6008, 0.557, 0.8116], ["Si", 0.8406, 0.5576, 0.286], ["O", 0.471, 0.1285, 0.7424], ["Ga", 0.4025, 0.5986, 0.5663], ["Ga", 0.8667, 0.1646, 0.7559], ["O", 0.7971, 0.6526, 0.3259], ["O", 0.1478, 0.2316, 0.6065], ["O", 0.0433, 0.9668, 0.3055], ["Ga", 0.4336, 0.7352, 0.319], ["O", 0.9627, 0.6818, 0.7321], ["O", 0.74, 0.3993, 0.3073], ["O", 0.8704, 0.5584, 0.8215], ["Ga", 0.8905, 0.9665, 0.4473], ["Ga", 0.6567, 0.6831, 0.5054], ["O", 0.6052, 0.0131, 0.4484], ["O", 0.9368, 0.4612, 0.6604], ["O", 0.3074, 0.6994, 0.5582], ["O", 0.3349, 0.9712, 0.4282], ["O", 0.1302, 0.6504, 0.8001], ["Ga", 0.3477, 0.2865, 0.3315], ["O", 0.5162, 0.9021, 0.3545], ["O", 0.1477, 0.5345, 0.4913], ["O", 0.658, 0.5175, 0.4912], ["Ga", 0.6048, 0.5825, 0.3322], ["Ga", 0.9463, 0.2105, 0.5191], ["Ga", 0.3136, 0.5653, 0.4602], ["O", 0.1923, 0.9173, 0.2127], ["O", 0.3157, 0.2242, 0.4742], ["O", 0.0061, 0.6319, 0.292], ["Ga", 0.5801, 0.8409, 0.4125], ["O", 0.2496, 0.4298, 0.4119], ["O", 0.341, 0.3048, 0.7731], ["Ga", 0.1918, 0.973, 0.6343], ["O", 0.6493, 0.4233, 0.7276], ["O", 0.5935, 0.7341, 0.5623], ["O", 0.3243, 0.4341, 0.3085], ["O", 0.7323, 0.7062, 0.6644], ["O", 0.8876, 0.2312, 0.5842], ["Ga", 0.699, 0.4674, 0.7936], ["O", 0.4737, 0.5871, 0.7234], ["O", 0.6093, 0.2015, 0.6341], ["Ga", 0.1846, 0.2489, 0.4396], ["O", 0.2134, 0.1735, 0.3755], ["O", 0.2166, 0.8138, 0.5007], ["O", 0.004, 0.1368, 0.7899], ["Si", 0.1442, 0.6577, 0.528], ["O", 0.5675, 0.227, 0.4949], ["Ga", 0.4999, 0.2365, 0.6825], ["Ga", 0.0836, 0.6662, 0.6471], ["O", 0.0265, 0.9279, 0.4741], ["O", 0.5461, 0.691, 0.3621], ["Ga", 0.3866, 0.6695, 0.6849], ["O", 0.0448, 0.6241, 0.5772], ["O", 0.5233, 0.8223, 0.6413], ["O", 0.4073, 0.8029, 0.7346], ["O", 0.0043, 0.3863, 0.8773], ["Ga", 0.5498, 0.2055, 0.566], ["O", 0.8732, 0.9556, 0.6149], ["Ga", 0.4133, 0.8666, 0.5986], ["O", 0.5902, 0.2955, 0.8287], ["Ga", 0.4168, 0.5069, 0.7886], ["Si", 0.4081, 0.5191, 0.2558], ["O", 0.4805, 0.0025, 0.5494], ["O", 0.0321, 0.4999, 0.3844], ["O", 0.5083, 0.1643, 0.3412], ["O", 0.5348, 0.4001, 0.3598], ["O", 0.4891, 0.3897, 0.6552], ["O", 0.8264, 0.8776, 0.8502], ["O", 0.0364, 0.2655, 0.3229], ["O", 0.0679, 0.997, 0.7288], ["O", 0.0543, 0.8393, 0.8157], ["O", 0.3355, 0.4204, 0.2069], ["Ga", 0.1433, 0.8736, 0.448], ["O", 0.8085, 0.5733, 0.2276], ["Ga", 0.6863, 0.2033, 0.4534], ["Ga", 0.9681, 0.9481, 0.7948], ["O", 0.282, 0.0948, 0.8445], ["O", 0.3592, 0.5277, 0.6287], ["Ga", 0.5086, 0.9847, 0.7609], ["O", 0.3198, 0.1739, 0.2739], ["O", 0.424, 0.5307, 0.5046], ["O", 0.1897, 0.5968, 0.6827], ["O", 0.2582, 0.8825, 0.3218], ["O", 0.1937, 0.7892, 0.8987], ["Ga", 0.1506, 0.4324, 0.3525], ["O", 0.4975, 0.7144, 0.8209], ["Ga", 0.1979, 0.9721, 0.2763], ["Ga", 0.8262, 0.5603, 0.5327], ["O", 0.702, 0.807, 0.4522], ["O", 0.1834, 0.3345, 0.7018], ["Ga", 0.9603, 0.1465, 0.6275], ["Ga", 0.6875, 0.8136, 0.6219], ["Ga", 0.4928, 0.3502, 0.4954], ["Si", 0.0013, 0.6823, 0.7906], ["O", 0.5603, 0.5332, 0.2653], ["Ga", 0.301, 0.338, 0.6485], ["Ga", 0.1583, 0.1907, 0.7442], ["O", 0.9698, 0.6013, 0.4879], ["Ga", 0.2291, 0.1954, 0.545], ["Ga", 0.1201, 0.6838, 0.3472], ["O", 0.3864, 0.9077, 0.8179], ["Ga", 0.9149, 0.8055, 0.7008], ["O", 0.9664, 0.362, 0.762], ["Ga", 0.9776, 0.4667, 0.4486], ["H", 0.3128, 0.2154, 0.2424], ["H", 0.7119, 0.5497, 0.2224], ["H", 0.2665, 0.4293, 0.1872], ["H", 0.1283, 0.8181, 0.2087], ["H", 0.5865, 0.3043, 0.865], ["H", 0.0936, 0.7364, 0.9039], ["H", 0.9347, 0.4099, 0.8878], ["H", 0.8167, 0.9373, 0.8747]]}, "definitions": "The barrier for holes is the channel's valence edge less the insulator's, and that for electrons is the insulator's conduction edge less the channel's. By our own rule, the glass's valence edge passes over one filled level for every 20 anions, which in oxides usually puts it 0.2 to 0.7 eV under the highest, and with nitrogen can put it further. Its conduction edge passes over up to as many empty levels that are spread over fewer than ten atoms.", "run_times": ["r²SCAN and HSE06 on the channel in our DFT code, 2 runs (3 to 12 atoms): 8 to 30 s each on 16 vCPUs (AMD EPYC, Intel Xeon).", "melt, quench and vibrations of the glass with PET-MAD, 6 runs (125 atoms): 2,671 to 3,158 s each on 4 vCPUs (AMD EPYC).", "r²SCAN relaxation of the glass in our DFT code, 6 runs (125 atoms): 157 to 601 s each on 16 vCPUs (AMD EPYC, Intel Xeon).", "levels of the glass in our DFT code, once with HSE06 and twice with dielectric-dependent PBE0, 6 runs (125 atoms): 372 to 672 s each on 16 vCPUs (AMD EPYC).", "melt and quench of the film with PET-MAD, 16 runs (147 atoms): 2,360 to 4,564 s each on 4 vCPUs (AMD EPYC).", "relaxation of the sheet on the film with PET-MAD and D3, 16 runs (183 atoms): 611 to 953 s each on 4 vCPUs (AMD EPYC).", "r²SCAN+rVV10 relaxation of the stack in our DFT code, 16 runs (183 atoms): 59 to 314 s each on 16 vCPUs (AMD EPYC)."]}